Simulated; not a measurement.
{"formula": "Cr2S3", "space_group": "P-31c", "property": "band gap and magnetic moments under pressure", "method": {"name": "r²SCAN, from cells of slightly less and more volume with the shape and atoms relaxed, at 0 K", "program": "dft", "known_error": "In our tests of r²SCAN on nine mostly stiff crystals without moments, the gap's dE/d ln V was on average 1.0 eV from the measured one and its dE/dP 7 meV per GPa, though a soft crystal's error per GPa can be many times that, and those tests say nothing of a magnet's slopes."}, "notes": ["The remaining notes are on the crystal's structure and ground state.", "r²SCAN can choose the wrong magnetic order, or give one to a crystal that really has none."], "caution": "Some of these results are doubtful; see the notes after them.", "structure": {"cell": {"a": 5.953, "c": 11.265}, "sites": [["Cr", "2b", 0, 0, 0], ["Cr", "2c", "1/3", "2/3", 0.25], ["Cr", "4f", "1/3", "2/3", 0.5127], ["S", "12i", 0.0158, 0.343, 0.1193]], "relaxed_in": "r²SCAN", "starting_structure": "a calculated one from the Materials Project"}, "values": {"gap_slope_with_pressure_meV_per_GPa": null, "gap_slope_with_log_volume_eV": null, "least_direct_gap_slope_with_log_volume_eV": null, "log_moment_slope_with_log_volume": 0.41, "hydrostatic_bulk_modulus_GPa": 73.9}, "ground_state": {"method": "r²SCAN", "program": "dft", "energy_above_hull_meV_per_atom": 0, "band_gap_eV": 0.83, "magnetic_order": "ferrimagnetic", "kind_of_order_is_decided_in_this_method": false}, "notes_on_the_results": {"notes": ["With 2% less and more volume (steps of 0.02 in ln V), and the shape and atoms relaxed, in the same magnetic order, the pressure changes by +1.54 and −1.42 GPa, which is a bulk modulus of 73.9 GPa. Each 1% of volume changes a by 0.30% and c by 0.40%.", "The r²SCAN gap changes by −7 meV when squeezed and by −14 meV when stretched. Those make no single slope. The squeezed side alone gives a dE/d ln V of 0.37 eV and the stretched side −0.70, and neither counts as a result.", "The least direct gap changes by −7 meV when squeezed and by −14 meV when stretched. Those make no single slope. The squeezed side alone gives a dE/d ln V of 0.37 eV and the stretched side −0.70, and neither counts as a result.", "The integral of the spin density's size, which is 1.27 μB per atom, changes by −0.82% when squeezed and by +0.81% when stretched, so d ln m/d ln V is 0.41. The net moment doesn't change.", "The remaining notes are on the crystal's structure and ground state.", "The magnetic order is undecided, since the lowest states are too close to rank with confidence.", "In its magnetic order, a distortion shifts atoms by up to 0.04 Å, which is averaged out in the structure that is given.", "Without a U, the gap in r²SCAN of a compound with moments on an open d shell can be several times too narrow."]}, "run_times": {"this_property": ["r²SCAN relaxation in a fixed cell, 5 runs (20 atoms, 150 k-points, spin-polarised): from 17 s (2 steps) to 43 s (4 steps) on 16 vCPUs (AMD EPYC), summing to 2.4 min.", "r²SCAN single point with band energies, 3 runs (20 atoms, 150 k-points, bands at 41 k-points, spin-polarised): 17 to 20 s each on 16 vCPUs (AMD EPYC), summing to 56 s.", "Together these used 53 vCPU-minutes."]}}